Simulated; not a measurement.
{"formula": "Ba2GdCmO6", "space_group": "Fm-3m", "property": "band gap", "method": {"name": "HSE06, without phonons or spin–orbit coupling", "program": "dft", "known_error": "In our tests HSE06 left no gap in two magnets that are measured to have one of about 1 eV or more."}, "notes": ["The calculation keeps the crystal's symmetry, so it could miss a gap that needs orbitals or charges to order, or atoms to pair.", "The remaining notes are on the crystal's structure and ground state.", "Nearly all the compounds of Cm from which the hull is built are copies of like elements' compounds, so a missing competing phase is likelier than usual.", "A partly filled 5f shell has several states in r²SCAN, and a calculation can end in one that is up to 0.1 eV per atom above the lowest, with another gap and another ranking of the magnetic orders.", "The ground state's moments on curium are the spins alone, without the orbital moments that spin–orbit coupling brings. The real moments on curium, and their order, may be quite different, or they may vanish.", "r²SCAN can choose the wrong magnetic order in a metal."], "caution": "Some of these results are doubtful; see the notes after them.", "structure": {"cell": {"a": 8.754}, "sites": [["Ba", "8c", 0.25, 0.25, 0.25], ["Gd", "4a", 0, 0, 0], ["Cm", "4b", 0.5, 0.5, 0.5], ["O", "24e", 0.2552, 0, 0]], "relaxed_in": "r²SCAN", "starting_structure": "a guess, made by putting other elements into another crystal's structure, with its cell estimated from like compounds, by learned potentials and a fit to DFT's volumes"}, "values": {"band_gap_eV": 0.0}, "ground_state": {"method": "r²SCAN", "program": "dft", "energy_above_hull_meV_per_atom": 34, "band_gap_eV": 0.0, "band_gap_with_spin_orbit_eV": 0.0, "magnetic_order": "antiferromagnetic", "kind_of_order_is_decided_in_this_method": false}, "notes_on_the_results": {"notes": ["The bands touch, cross or nearly do, so any gap is under 0.05 eV.", "The band edges aren't followed once the gap has closed, so how far the bands overlap or have crossed is unknown.", "HSE06's state is the lower of two that were found with the d or f orbitals filled differently, by 8 meV per atom.", "The remaining notes are on the crystal's structure and ground state.", "The magnetic order is undecided, since the lowest states are too close to rank with confidence.", "In its magnetic order, a distortion strains the crystal by up to 1.2% and shifts atoms by up to 0.04 Å, which is averaged out in the structure that is given.", "r²SCAN puts the filled 5f levels of curium too high and the empty ones too low, which can close a gap. Such salts are usually insulators, so the real crystal may well have a gap."]}, "run_times": {"this_property": ["HSE06 single point with band energies, 4 runs (40 atoms, 18 k-points, bands at 7 k-points, spin-polarised): 18 to 72 min each on 32 vCPUs (Intel Xeon), summing to 2.6 h.", "PBEsol+U single point, 3 runs (40 atoms, 9 k-points, spin-polarised): 67 s to 1.7 min each on 4 vCPUs (Intel Xeon), summing to 4.0 min.", "PBEsol+U search for the lowest filling of the orbitals (40 atoms, 9 k-points, spin-polarised, light settings): 9.0 min on 4 vCPUs (Intel Xeon).", "Together these used 83 vCPU-hours."]}}